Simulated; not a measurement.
{"material": "AlN with P on 4.17% of the anion sites, stress-free", "wanted": "its permittivity, stiffness and piezoelectric constants", "series": ["AlN with n P on anion sites, in a cell of 48 formula units, stress-free: the number n changes", "Wurtzites with 2 P on anion sites, in a cell of 48 formula units, stress-free: the host changes"], "method": "Plane-wave PAW DFT in our DFT code, at 0 K, in a neutral periodic cell of 48 formula units, Al48P2N46, with a smooth cutoff centred at 570 eV (510 in HSE06). Structures were searched with the learned potential PET-MAD, and relaxed on the forces of r²SCAN+rVV10. Vacancies and guest anions are on the lowest sites that a search of the stress-free phase found. The cell's a and c are relaxed, and it keeps its hexagonal shape. Values in r²SCAN, PBEsol, LDA and HSE06 are each relaxed again in that functional, on its own lattice. Gaps are between the last filled and the first empty level on four k-points that include Γ, after a search for lower electronic states. Optical permittivities and Born charges are by perturbation theory, on k-points that our DFT code refines. The ions' harmonic response, the stiffness and the Berry phases are by finite differences on the k-point (¼, ¼, ¼), and in HSE06 on those four points.", "definitions": "Permittivities are relative and at fixed strain, stiffnesses are at fixed field, and piezoelectric constants are the proper ones. All are those of one domain, with no part from moving walls, hopping defects or a change of phase. Axis 3 is c, from a cation to the anion that it bonds along c, and the tensors are averaged about it. d33f = e33/C33 and e31f = e31 − e33·C13/C33 are a clamped film's, kt² = e33²/(e33² + ε₀·ε33·C33), and the sound speed is the longitudinal one at open circuit. The effective polar frequency is that at which one vibration with all the Born charges' strength would give the ions' part of the permittivity. The shifts are means along axis 3, for a field or a strain along it, and linearity is tested only there. Coordinations are Hoppe's effective ones.", "known_errors": ["Mean errors of r²SCAN+rVV10 against measurements at room temperature, with marks that were set beforehand: undoped wurtzites' stiffness, 5% on 15 values (mark 10%); undoped wurtzites' piezoelectric constants, 17% on 6 values (mark 20%); undoped wurtzites' static permittivity, 8% on 5 values (mark 15%); AlScN's stiffness, 5% on 14 values (mark 10%) and 8% on 6 changes with doping (mark 50%); AlScN's piezoelectric constants e, 10% on 11 values (mark 20%) and 22% on 2 changes with doping (mark 50%); AlScN's piezoelectric constants d, 13% on 7 values (mark 30%); d33 in wurtzite alloys other than AlScN, 57% on 4 values (mark 30%), which misses; their gain in d33, 37% on 6 changes with doping (mark 50%); AlN alloys' coupling, 36% on 7 values (mark 30%) and 65% on 2 changes with doping (mark 50%), which misses; AlN alloys' sound speed, 6% on 5 values (mark 7%) and 20% on 3 changes with doping (mark 50%); AlN alloys' static permittivity, 19% on 8 values (mark 20%); wurtzites' optical permittivity, 12% on 11 values (mark 10%) and 37% on 5 changes with doping (mark 50%), which misses.", "For AlN and its alloys alone, the sizes were off by these amounts: static permittivity −35 to +15% (9 values); constants e −13 to +24% (14 values); constants d −22 to +28% (9 values); coupling −4 to +94% (7 values); stiffness −16 to +14% (19 values); optical permittivity −6 to −3% (3 values).", "Most alloys' measured values are films' or resonators', and laboratories differ by up to about half, so that error may not all be the method's. Strained films, GaN's piezoelectric constants and hosts other than AlN, GaN and ZnO weren't checked against measurements.", "Against denser k-meshes, in three alloys, the semilocal permittivities, stiffnesses and e33 moved by 0.2% at most, and the shears' e by under 2%.", "In 8 polar cells VASP, along our DFT code's patterns of shifts, differed on average by 12.6% in the ions' part of ε33, 1.2% in e33 and 0.3% in C33.", "In 12 nitride alloys, the standard deviation between two or three quasi-random arrangements was 0 to 8% in e33, 1 to 12% in d33f and 0 to 5% in ε33."], "phases": {"wurtzite": {"static_permittivity_33": {"r²SCAN+rVV10": 9.88, "r²SCAN": 9.9, "PBEsol": 10.63, "LDA": 10.37, "HSE06": 9.86}, "static_permittivity_11": {"r²SCAN+rVV10": 8.09, "r²SCAN": 8.11, "PBEsol": 8.65, "LDA": 8.45, "HSE06": 8.06}, "optical_permittivity_33": {"r²SCAN+rVV10": 4.65, "r²SCAN": 4.63, "PBEsol": 5.09, "LDA": 4.99, "HSE06": 4.57}, "optical_permittivity_11": {"r²SCAN+rVV10": 4.39, "r²SCAN": 4.38, "PBEsol": 4.78, "LDA": 4.69, "HSE06": 4.32}, "e33_C_per_m2": {"r²SCAN+rVV10": 1.52, "r²SCAN": 1.47, "PBEsol": 1.58, "LDA": 1.65, "HSE06": 1.53}, "e31_C_per_m2": {"r²SCAN+rVV10": -0.54, "r²SCAN": -0.52, "PBEsol": -0.58, "LDA": -0.6, "HSE06": -0.54}, "e15_C_per_m2": {"r²SCAN+rVV10": -0.29, "r²SCAN": -0.28, "PBEsol": -0.32, "LDA": -0.34, "HSE06": -0.3}, "d33_pm_per_V": {"r²SCAN+rVV10": 5.2, "r²SCAN": 5.0, "PBEsol": 6.0, "LDA": 6.0, "HSE06": 5.3}, "d31_pm_per_V": {"r²SCAN+rVV10": -2.0, "r²SCAN": -2.0, "PBEsol": -2.4, "LDA": -2.4, "HSE06": -2.1}, "d15_pm_per_V": {"r²SCAN+rVV10": -2.5, "r²SCAN": -2.4, "PBEsol": -3.1, "LDA": -3.1, "HSE06": -2.6}, "d33f_pm_per_V": {"r²SCAN+rVV10": 4.07, "r²SCAN": 3.97, "PBEsol": 4.61, "LDA": 4.57, "HSE06": 4.14}, "e31f_C_per_m2": {"r²SCAN+rVV10": -0.96, "r²SCAN": -0.92, "PBEsol": -1.04, "LDA": -1.09, "HSE06": -0.97}, "thickness_coupling_kt2_percent": {"r²SCAN+rVV10": 6.6, "r²SCAN": 6.3, "PBEsol": 7.2, "LDA": 7.6, "HSE06": 6.8}, "C33_GPa": {"r²SCAN+rVV10": 372, "r²SCAN": 371, "PBEsol": 344, "LDA": 360, "HSE06": 370}, "C11_GPa": {"r²SCAN+rVV10": 387, "r²SCAN": 386, "PBEsol": 358, "LDA": 375, "HSE06": 386}, "C12_GPa": {"r²SCAN+rVV10": 137, "r²SCAN": 134, "PBEsol": 133, "LDA": 140, "HSE06": 138}, "C13_GPa": {"r²SCAN+rVV10": 102, "r²SCAN": 100, "PBEsol": 101, "LDA": 106, "HSE06": 104}, "C44_GPa": {"r²SCAN+rVV10": 115, "r²SCAN": 116, "PBEsol": 104, "LDA": 109, "HSE06": 115}, "sound_speed_along_c_km_per_s": {"r²SCAN+rVV10": 11.09, "r²SCAN": 11.07, "PBEsol": 10.73, "LDA": 10.87, "HSE06": 11.06}, "gap_eV": {"r²SCAN+rVV10": 4.09, "r²SCAN": 4.1, "PBEsol": 3.35, "LDA": 3.58, "HSE06": 4.71}, "lattice_constants_A": {"r²SCAN+rVV10": [3.136, 5.018], "r²SCAN": [3.139, 5.025], "PBEsol": [3.144, 5.028], "LDA": [3.119, 4.989], "HSE06": [3.136, 5.015]}, "what_explains_them_in_r²SCAN+rVV10": {"c_over_a": 1.6, "mean_u": 0.3822, "least_and_most_buckling_of_a_column_A": [0.19, 0.65], "volume_per_cation_site_A3": 21.36, "density_g_per_cm3": 3.241, "by_element": {"Al": {"coordination": 3.9, "bond_A": 1.899, "bader_charge_e": 2.49, "born_charge_11_33_e": [2.54, 2.72], "shift_against_N_pm_per_MV_per_cm": 0.22, "shift_against_N_pm_per_percent_of_strain": 0.93}, "N": {"coordination": 4.0, "bond_A": 1.896, "bader_charge_e": -2.5, "born_charge_11_33_e": [-2.58, -2.73]}, "P": {"coordination": 4.2, "bond_A": 2.249, "bader_charge_e": -2.38, "born_charge_11_33_e": [-1.61, -2.41], "shift_against_N_pm_per_MV_per_cm": 0.07, "shift_against_N_pm_per_percent_of_strain": -0.12}}, "vacancies'_and_guest_anions'_sites": [{"what": "P", "bonded_sites": ["Al", "Al", "Al", "Al"]}, {"what": "P", "bonded_sites": ["Al", "Al", "Al", "Al"]}], "effective_polar_frequency_11_33_per_cm": [661, 592], "ions'_part_of_the_permittivity_33": {"linear": 5.23, "between fields of ±1 MV/cm": 5.23}, "with_the_ions_clamped": {"e33_C_per_m2": -0.44, "C33_GPa": 458}, "ions'_part_of_e33_C_per_m2": {"linear": 1.95, "between strains of ±0.5%": 1.95}}}}, "changes": {"from": "AlN, stress-free", "the wurtzite phase's static permittivity along c": {"r²SCAN+rVV10": 0.73, "r²SCAN": 0.73, "PBEsol": 0.84, "LDA": 0.84, "HSE06": 0.71, "methods_agree_on_the_sign": "yes"}, "the wurtzite phase's e33, in C/m²": {"r²SCAN+rVV10": 0.01, "r²SCAN": 0.01, "PBEsol": -0.01, "LDA": 0.01, "HSE06": 0.0, "methods_agree_on_the_sign": "too close to tell"}, "the wurtzite phase's d33 with its plane clamped, in pm/V": {"r²SCAN+rVV10": 0.15, "r²SCAN": 0.16, "PBEsol": 0.13, "LDA": 0.14, "HSE06": 0.12, "methods_agree_on_the_sign": "yes"}, "the wurtzite phase's thickness coupling kt², in %": {"r²SCAN+rVV10": -0.2, "r²SCAN": -0.1, "PBEsol": -0.4, "LDA": -0.3, "HSE06": -0.3, "methods_agree_on_the_sign": "too close to tell"}, "the wurtzite phase's C33, in GPa": {"r²SCAN+rVV10": -12, "r²SCAN": -13, "PBEsol": -10, "LDA": -11, "HSE06": -11, "methods_agree_on_the_sign": "yes"}}, "r²SCAN+rVV10_structure_of_the_wurtzite_phase": {"cell_A": [[9.407, 0.0, 0.0], [0.0, 10.862, 0.0], [0.0, 0.0, 10.036]], "fractional_positions": {"Al": "0.0015 0.9998 0.0019; 0.1667 0.2487 0.0018; 0.9994 0.1667 0.2514; 0.1667 0.4135 0.2516; 0.0015 0.9998 0.5019; 0.1667 0.2487 0.5018; 0.9994 0.1667 0.7514; 0.1667 0.4135 0.7516; 0.0019 0.4995 0.0017; 0.1667 0.7499 0.0014; 0.0044 0.6623 0.2520; 0.1666 0.9165 0.2522; 0.0019 0.4995 0.5017; 0.1667 0.7499 0.5014; 0.0044 0.6623 0.7520; 0.1666 0.9165 0.7522; 0.3318 0.9998 0.0020; 0.4984 0.2534 0.0019; 0.3339 0.1667 0.2514; 0.4969 0.4225 0.2517; 0.3318 0.9998 0.5020; 0.4984 0.2534 0.5019; 0.3339 0.1667 0.7514; 0.4969 0.4225 0.7517; 0.3314 0.4995 0.0017; 0.4981 0.7472 0.0018; 0.3290 0.6623 0.2520; 0.4748 0.9025 0.2537; 0.3314 0.4995 0.5017; 0.4981 0.7472 0.5018; 0.3290 0.6623 0.7520; 0.4748 0.9025 0.7537; 0.6667 0.0005 0.9538; 0.8349 0.2534 0.0019; 0.6667 0.1952 0.2538; 0.8364 0.4225 0.2517; 0.6667 0.0005 0.4538; 0.8349 0.2534 0.5019; 0.6667 0.1952 0.7538; 0.8364 0.4225 0.7517; 0.6667 0.5011 0.0015; 0.8353 0.7472 0.0018; 0.6667 0.6669 0.2516; 0.8586 0.9025 0.2537; 0.6667 0.5011 0.5015; 0.8353 0.7472 0.5018; 0.6667 0.6669 0.7516; 0.8586 0.9025 0.7537", "N": "0.0070 0.0004 0.1909; 0.1667 0.2483 0.1922; 0.9991 0.1663 0.4423; 0.1667 0.4146 0.4420; 0.0070 0.0004 0.6909; 0.1667 0.2483 0.6922; 0.9991 0.1663 0.9423; 0.1667 0.4146 0.9420; 0.0039 0.4992 0.1916; 0.1667 0.7502 0.1923; 0.0022 0.6649 0.4418; 0.1667 0.9160 0.4417; 0.0039 0.4992 0.6916; 0.1667 0.7502 0.6923; 0.0022 0.6649 0.9418; 0.1667 0.9160 0.9417; 0.3263 0.0004 0.1910; 0.4943 0.2590 0.1913; 0.3342 0.1663 0.4423; 0.4990 0.4198 0.4419; 0.3263 0.0004 0.6910; 0.4943 0.2590 0.6913; 0.3342 0.1663 0.9423; 0.4990 0.4198 0.9419; 0.3294 0.4992 0.1916; 0.4946 0.7411 0.1913; 0.3311 0.6649 0.4418; 0.4905 0.9109 0.4390; 0.3294 0.4992 0.6916; 0.4946 0.7411 0.6913; 0.3311 0.6649 0.9418; 0.4905 0.9109 0.9390; 0.8390 0.2590 0.1912; 0.6667 0.1779 0.4391; 0.8343 0.4198 0.4419; 0.8390 0.2590 0.6912; 0.6667 0.1779 0.9391; 0.8343 0.4198 0.9419; 0.6667 0.5009 0.1923; 0.8387 0.7411 0.1912; 0.6667 0.6676 0.4422; 0.8428 0.9109 0.4390; 0.6667 0.5009 0.6923; 0.8387 0.7411 0.6912; 0.6667 0.6676 0.9422; 0.8428 0.9109 0.9390", "P": "0.6667 0.0012 0.1846; 0.6667 0.0012 0.6846"}}, "run_times": ["one phase's search with PET-MAD, and its r²SCAN+rVV10 relaxations in our DFT code, 2 runs (96 atoms): 1,757 to 1,882 s each on 8 vCPUs (Intel Xeon).", "r²SCAN+rVV10 relaxations and responses to fields and strains, for 1 phase, in our DFT code (96 atoms): 806 s on 16 vCPUs (Intel Xeon).", "the phases relaxed again in r²SCAN, in our DFT code, with steps from PET-MAD (96 atoms): 45 s on 8 vCPUs (AMD EPYC).", "r²SCAN relaxations and responses to fields and strains, for 1 phase, in our DFT code (96 atoms): 639 s on 16 vCPUs (AMD EPYC).", "the phases relaxed again in PBEsol, in our DFT code, with steps from PET-MAD (96 atoms): 136 s on 8 vCPUs (Intel Xeon).", "PBEsol relaxations and responses to fields and strains, for 1 phase, in our DFT code (96 atoms): 423 s on 16 vCPUs (Intel Xeon).", "the phases relaxed again in LDA, in our DFT code, with steps from PET-MAD (96 atoms): 46 s on 8 vCPUs (Intel Xeon).", "LDA relaxations and responses to fields and strains, for 1 phase, in our DFT code (96 atoms): 354 s on 16 vCPUs (Intel Xeon).", "HSE06 relaxations and responses to fields and strains, for 1 phase, in our DFT code (96 atoms): 101 s on one H100."]}